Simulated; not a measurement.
{"formula": "MgGa3", "space_group": "Pmm2", "property": "orbital make-up of the electronic states", "method": {"name": "r²SCAN, with Löwdin's projections of the states", "program": "our DFT code", "known_error": "In our tests on 61 crystals, our DFT code and VASP agreed within 0.05 eV on a centre and 1 point on a share nine times in ten, but another choice of orbitals often changes a share by 10 to 60% of itself, and typically moves a centre by 0.1 eV, or by 0.3 for an early metal's d and 0.7 for a metal's p."}, "notes": ["Our DFT code projects the states on free atoms' orbitals, made orthogonal by Löwdin's method, and our own script averages over energy, so counts and shares are approximate.", "A shell's centre is the mean energy of the middle 80% of its filled states, over all its element's atoms, and its marks are the means around their 10% and 90% points. Its count includes its share of the bonds, so a formally empty shell has one too.", "Energies are from the Fermi level, and states are counted down to −17 eV. A shell may have gaps between its marks, so its centre is a mean and needn't be a level. Weight in a distant band can pull a mark far out, and the centre too.", "Densities of states are of both spins, and are converged to about 5%, except beside narrow peaks and in dips. Those at the Fermi level are averaged over about 0.1 eV, so beside a steep edge they take in its tail.", "The rest of the states lies in shells that aren't named, such as most elements' outer s, or in no orbital, as between the atoms. Most metals' empty p shells aren't projected on, so their neighbours' counts and shares take in part of that weight."], "caution": "The crystal's structure or ground state is in some doubt; see the notes after the results.", "structure": {"cell": {"a": 3.276, "b": 4.702, "c": 4.752}, "sites": [["Mg", "1a", 0, 0, 0], ["Ga", "1b", 0, 0.5, 0.3577], ["Ga", "1c", 0.5, 0, 0.4978], ["Ga", "1d", 0.5, 0.5, 0.8423]], "relaxed_in": "r²SCAN", "starting_structure": "a calculated one from the Alexandria database"}, "values": {"filled_shells": {"Ga 4s": {"electrons_per_atom": 1.3, "centre_eV": -5.53, "lower_mark_eV": -9.8, "upper_mark_eV": -1.2}, "Ga 4p": {"electrons_per_atom": 2.1, "centre_eV": -3.88, "lower_mark_eV": -8.6, "upper_mark_eV": -0.7}}, "states_at_the_fermi_level_per_eV_per_atom": 0.38, "mean_states_per_eV_per_atom_in_ranges_from_the_fermi_level": {"−1.5 to 0 eV": 0.35, "−0.3 to 0 eV": 0.38, "0 to 0.3 eV": 0.36, "0 to 1.5 eV": 0.38}, "shares_at_the_fermi_level_percent": {"Ga 4p": 66, "Ga 4s": 23, "the rest": 11}, "states_at_the_fermi_level_per_eV_per_atom_of_its_element": {"Ga 4s": 0.12, "Ga 4p": 0.34}}, "ground_state": {"method": "r²SCAN", "program": "our DFT code", "energy_above_hull_meV_per_atom": 133, "magnetic_order": "none"}, "notes_on_the_results": {"notes": ["Within 1.5 eV of the Fermi level the density of states, per eV and atom and averaged over about 0.1 eV, is highest (0.46) at +0.75 eV. Within 1.5 eV of the Fermi level it is lowest (0.31) at −0.55 eV.", "The remaining notes are on the crystal's structure and ground state.", "Another structure of this formula, one from the Materials Project in space group Pm-3m, lies 54 meV per atom below the crystal."]}, "run_times": {"this_property": ["Our DFT code, r²SCAN single point with density of states (4 atoms, 704 k-points, 3,920-point k-mesh for the density of states): 51 s on 4 vCPUs (Intel Xeon)."]}}